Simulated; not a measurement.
{"formula": "Mo5Ge3", "space_group": "P6_3/mcm", "property": "relaxed structure and ground state", "method": {"name": "r²SCAN+D4", "program": "dft", "in_general": "The crystal is relaxed with density functional theory in a plane-wave PAW code, using r²SCAN+D4, with spin. That is r²SCAN, a meta-GGA functional, with the D4 correction for dispersion forces. DFT starts from a learned potential's guess (PET-MAD or PET-OMat) where that lies near the starting structure, and from the starting structure too where the guess goes far. A few collinear magnetic orders are tried wherever a moment survives, and the relaxation keeps the starting symmetry unless such an order lowers it. All this is at 0 K, for perfectly ordered crystals, without zero-point energy, spin–orbit coupling or a Hubbard U. D4 adds an attraction between pairs of atoms, whose strength goes by their elements, their numbers of neighbours and their estimated charges, and a term for triples. For many elements the pairs' strength can change abruptly with the number of neighbours, which put steps of up to 40 meV per atom in the energies of their measured crystals as we scaled the cells. Such steps turned up with Be, Na, Mg, K, Ca, Cr, Mn, Fe, Co, Ni, Rb, Sr, Tc, Ru, Pd, In, Sn, Cs, Ba, Eu, Re, Os, Tl and Pb, though seldom with some of them. Smaller ones, of up to about 7 meV per atom, also turned up with some of the other elements, most often Mo and W."}, "values": {"volume_Å3_per_atom": 15.11, "density_g_per_cm3": 9.59, "formation_energy_eV_per_atom": -0.012, "band_gap_eV": 0.0, "magnetic_order": "antiferromagnetic", "net_spin_moment_μB_per_formula_unit": 0.0, "largest_atomic_spin_moment_μB": 0.19}, "structure": {"cell": {"a": 7.398, "c": 5.099}, "sites": [["Mo", "4d", "1/3", "2/3", 0], ["Mo", "6g", 0.2318, 0, 0.25], ["Ge", "6g", 0.6058, 0, 0.25]], "relaxed_in": "r²SCAN+D4", "starting_structure": "a calculated one from the Materials Project", "before_relaxation": {"space_group": "P6_3/mcm", "cell": {"a": 7.478, "c": 5.129}, "sites": [["Mo", "4d", "1/3", "2/3", 0], ["Mo", "6g", 0.2328, 0, 0.25], ["Ge", "6g", 0.6074, 0, 0.25]]}}, "notes_on_the_results": {"notes": ["Relaxed Mo₅Ge₃: space group P6_3/mcm, 16 atoms in the primitive cell, 15.11 Å³ per atom, 9.59 g/cm³", "Neighbours: Mo1 has 8 Mo (2 at 2.55 and 6 at 3.18 Å) and 6 Ge at 2.61 Å. Mo2 has 5 Ge (2 at 2.54, 1 at 2.77 and 2 at 2.82 Å) and 10 Mo (2 at 2.97, 4 at 3.07 and 4 at 3.18 Å). Ge has 9 Mo at 2.54 to 2.82 Å and 2 Ge at 2.99 Å.", "Formation energy: −0.012 eV per atom, from bcc Mo (space group Im-3m) and Ge (space group Fd-3m).", "Magnetism: undecided, since the lowest states are too close to rank with confidence. One has a net moment of 0.6 μB per formula unit, and the results here are for another, which is antiferromagnetic, with no net moment. Spins are parallel out to 4.27 Å, and opposed in 2/3 of the Mo2–Mo2 pairs at 4.72 Å and in 2/3 at 5.05 Å. The spins form (100) layers 1.5 to 3.4 Å apart, three up and three down. The moments within atomic spheres, whose radii are about 0.4 of each atom's shortest bond and so grow with it, are Mo2 ±0.19 and ±0.10 μB. DFT often gives a metal weak moments that the real one lacks, so these may not be real.", "This is the lowest state found from 11 collinear starts. On the structure relaxed from parallel spins, rougher runs with fewer k-points give the states these energies in meV per magnetic atom, by the share of Mo2–Mo2 pairs that are opposed: this order (2/3 at 4.72 Å), −0.3; parallel, 0; no moments, +2.0. With the full k-points, and relaxed only where that promised a gain, this state lies 0.4 meV per magnetic atom below parallel spins. Relaxing this order promised next to no gain, so its structure is the one to which the parallel start relaxed. The atoms that count as magnetic here are 3/5 of the Mo.", "Band gap (r²SCAN+D4): none, so it is a metal. The density of states at the Fermi level, averaged over about 0.1 eV, is 0.83 per eV per atom."]}, "run_times": {"this_calculation": ["The learned potential PET-MAD, first guess at the structure, which DFT may not use (16 atoms): 16 s on 4 vCPUs (Intel Xeon).", "r²SCAN+D4 single point, 7 runs (16 atoms): from 13 s (45 k-points, spin-polarised) to 1.9 min (175 k-points, spin-polarised, light settings) on 4 vCPUs, summing to 4.9 min.", "r²SCAN+D4 single point, 12 runs (spin-polarised): from 10 s to 84 s (both of those: 16 atoms, 175 k-points, light settings) on 16 vCPUs, summing to 8.2 min.", "r²SCAN+D4 relaxation (16 atoms, 200 k-points, spin-polarised, 4 steps): 13 s on 16 vCPUs (AMD EPYC).", "r²SCAN+D4 single point with band energies (32 atoms, 240 k-points, bands at 110 k-points, spin-polarised): 1.9 min on 16 vCPUs (AMD EPYC).", "Together these used 3.1 vCPU-hours."]}}